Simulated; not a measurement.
{"formula": "Y4Si2O7S3", "space_group": "I4_1/amd", "property": "point defect", "of": {"defect": "Sm on Y's site", "site": ["Y", "16h", 0, 0.0136, 0.3409]}, "method": {"name": "r²SCAN supercell at one k-point, searched from several starting structures in PBEsol, corrected for its size, and set against HSE06's band edges, with the 4f electrons of Sm held in the core, as many as Sm³⁺ has", "program": "VASP 6.6.1, with our DFT code for the band edges and the permittivity, and pydefect 0.10.1 for the correction", "known_error": "This sort of defect wasn't checked systematically, but donors' levels deeper than 0.1 eV were 0.4 eV from measured ones on average, and anion vacancies' 0.6 eV; any level at which the 4f shell of Sm gains or loses an electron is missing, and so is any charge that needs one; formation energies were 0.5 eV off for Schottky and Frenkel pairs, nearly all in halides, and a like calculation of neutral oxygen vacancies was 0.8 eV off."}, "notes": ["The competing phases have Sm only as trivalent, so a real phase with another valence could raise the defect's least cost.", "The 4f electrons of Sm are held in the core, so any band edge, level or trapping that they would bring is left out.", "O₂ is taken as no richer than at 1000 K and 1 bar, and all else is at 0 K.", "An electron that might trap itself beside it wasn't sought. Only the nearest neighbours are listed, so longer bonds may be left out. HSE06 often makes so wide a gap too narrow, by a few tenths of an eV or, in the widest, by over 2 eV, so levels may lie further from one edge or both than is given, and one just inside the true gap may be missed. The edges' error also passes into the formation energies of charged states, and of those with a shallow or localised carrier.", "The remaining notes are on the crystal's structure and ground state.", "The gap in r²SCAN is typically 20 to 30% too narrow, by our tests."], "caution": "Some of these results are doubtful; see the notes after them.", "values": {"host_band_gap_eV": 3.53, "stable_charges": [0], "transition_levels": [], "formation_energy_with_fermi_level_at_valence_band_top_eV": {"0": 0.03}, "formation_energy_with_fermi_level_in_mid_gap_eV": 0.03, "growth_for_these_energies": {"favours_the_defect": "most", "chemical_potentials_from_elements_at_0_K_eV": {"Sm": -3.33, "Y": -3.31}, "in_equilibrium_with": ["solid Sm₄Si₂O₇S₃ from the Materials Project"]}}, "structure": {"origin_choice": 2, "cell": {"a": 11.674, "c": 13.638}, "sites": [["Y", "16g", 0.1718, 0.4218, 0.875], ["Y", "16h", 0, 0.0136, 0.3409], ["Si", "16h", 0, 0.1249, 0.0961], ["O", "8e", 0, 0.25, 0.1482], ["O", "16h", 0, 0.0178, 0.1738], ["O", "32i", 0.1224, 0.1089, 0.0415], ["S", "4a", 0, 0.75, 0.125], ["S", "4b", 0, 0.25, 0.375], ["S", "16f", 0.3535, 0, 0]], "relaxed_in": "r²SCAN", "starting_structure": "a measured one from the Crystallography Open Database"}, "ground_state": {"method": "r²SCAN", "program": "our DFT code", "energy_above_hull_meV_per_atom": 0, "magnetic_order": "none"}, "notes_on_the_results": {"notes": ["Charges from +2 to −2 were calculated, in a supercell of 64 atoms whose images lie 10.7 Å apart. There, at one mean-value k-point, away from Γ, VASP relaxed 18 defect structures with PBEsol, and then, with r²SCAN, the best at each charge that the defect held. A relaxation stops, often at its first step in the second functional, once it is predicted to gain under 4 meV more in the first or 8 meV in the second, and that gain is counted. One that runs out of steps may have up to 50 meV left. The size correction (after Kumagai and Oba) uses a static permittivity of 16.4 to 19.5 by axis. Of two sites it is on the one that is lowest at a charge of 0, by 0.09 eV in PBEsol. Its other charges were started only there, and on another site its levels may differ.", "Aligned by the mean electrostatic potential, HSE06's valence-band top lies 0.43 eV below r²SCAN's, and its conduction-band bottom 0.13 eV above r²SCAN's, whose gap is 2.97 eV with the supercell's settings. Unless it is said below, a deep level stays put while those edges move, so its depth changes by that edge's shift.", "At a charge of 0, it has 4 O at 2.34 to 3.11 Å and 4 S at 2.80 to 3.17 Å, where Y had 4 O at 2.28 to 3.17 Å and 4 S at 2.77 to 3.34 Å. At a charge of +1 the defect has the localised hole. 72% of its orbital is on one S. The S's 4 bonds to Y, of 2.84 Å, lengthen by 0.08 Å.", "The following capture's numbers are only for information, and aren't settled, since the energy of one of its two charges isn't. At a charge of +1 the defect can capture an electron from the conduction-band bottom, which frees 2.81 eV. The atoms then move, by 2.0 amu^½ Å in mass-weighted distance, and give 0.78 eV to phonons, so the emission peaks at 2.03 eV. Of that relaxation, 0.31 eV is the correction for the cell's size, mostly for the ions' polarisation beyond it. The motion and its forces are only those within the cell. By the forces that set off that motion, the phonons' mean energy is 56 meV, and so the Huang–Rhys factor is 14. That makes the band 0.49 eV wide at half its height in the cold, and 0.55 eV at 300 K. The two states' parabolas cross 1.3 eV up, which is the classical barrier to capture without light. Any error in HSE06's gap passes into these energies.", "A hole traps itself beside it by 0.72 eV, and in the perfect crystal by 0.71 eV, so the defect hardly binds it, and the energy and levels at a charge of +1 aren't counted.", "These numbers aren't settled, and are only for information. With the Fermi level at the valence-band top, the formation energy came out at 4.56 eV at a charge of +2 and −0.69 eV at +1. A localised carrier's energy is from an orbital of the distorted cell without it, and moves with its band edge from r²SCAN to HSE06. Counted from the valence-band top, the runs put the level (+1/0) at 0.72 eV."]}, "run_times": {"this_property": ["Our DFT code, r²SCAN single point (64 atoms, 16 k-points): 24 s on 4 vCPUs (Intel Xeon 6975P-C).", "Our DFT code, HSE06 single point with band energies (64 atoms, 16 k-points, bands at 1 k-point): 4.5 min on 32 vCPUs (AMD EPYC).", "Our DFT code, r²SCAN single point with band energies (64 atoms, 3×3×3 k-mesh, bands at 4 k-points): 14 s on 16 vCPUs (AMD EPYC).", "Our DFT code, r²SCAN DFPT Γ-point phonons, permittivity and Born charges with their ground state (64 atoms, 16 k-points, further k-points of its own for the field's response): 3.7 min on 16 vCPUs (AMD EPYC).", "pydefect, finite-size charge corrections, 22 runs: 2 to 5 s each on 4 vCPUs (AMD EPYC), summing to 60 s.", "Its runs, timed or not, include those on the perfect crystal, and any on an element, but not those behind its hull of competing phases."]}}